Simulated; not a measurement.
{"formula": "Ru2AlSb", "space_group": "Fm-3m", "property": "orbital make-up of the electronic states", "method": {"name": "r²SCAN, with Löwdin's projections of the states", "program": "our DFT code", "known_error": "In our tests on 61 crystals, our DFT code and VASP agreed within 0.05 eV on a centre and 1 point on a share nine times in ten, but another choice of orbitals often changes a share by 10 to 60% of itself, and typically moves a centre by 0.1 eV, or by 0.3 for an early metal's d and 0.7 for a metal's p."}, "notes": ["Our DFT code projects the states on free atoms' orbitals, made orthogonal by Löwdin's method, and our own script averages over energy, so counts and shares are approximate.", "A shell's centre is the mean energy of the middle 80% of its filled states, over all its element's atoms, and its marks are the means around their 10% and 90% points. Its count includes its share of the bonds, so a formally empty shell has one too.", "Energies are from the Fermi level, and states are counted down to −12 eV, or −17 for Al 3p, Sb 5s and Sb 5p. A shell may have gaps between its marks, so its centre is a mean and needn't be a level. Weight in a distant band can pull a mark far out, and the centre too.", "Densities of states are of both spins, and are converged to about 5%, except beside narrow peaks and in dips. Those at the Fermi level are averaged over about 0.1 eV, so beside a steep edge they take in its tail.", "The rest of the states lies in shells that aren't named, such as most elements' outer s, or in no orbital, as between the atoms. Most metals' empty p shells aren't projected on, so their neighbours' counts and shares take in part of that weight.", "These states are calculated without spin–orbit coupling, which would split Sb 5p."], "structure": {"cell": {"a": 6.196}, "sites": [["Ru", "8c", 0.25, 0.25, 0.25], ["Al", "4a", 0, 0, 0], ["Sb", "4b", 0.5, 0.5, 0.5]], "relaxed_in": "r²SCAN", "starting_structure": "a calculated one from the Alexandria database"}, "values": {"filled_shells": {"Ru 4d": {"electrons_per_atom": 7.7, "centre_eV": -3.16, "lower_mark_eV": -6.1, "upper_mark_eV": -1.5}, "Al 3p": {"electrons_per_atom": 2.0, "centre_eV": -5.07, "lower_mark_eV": null, "upper_mark_eV": -1.9}, "Sb 5s": {"electrons_per_atom": 1.3, "centre_eV": -11.64, "lower_mark_eV": -12.8, "upper_mark_eV": -5.6}, "Sb 5p": {"electrons_per_atom": 2.9, "centre_eV": -5.97, "lower_mark_eV": -8.3, "upper_mark_eV": -2.9}}, "states_at_the_fermi_level_per_eV_per_atom": 0.095, "mean_states_per_eV_per_atom_in_ranges_from_the_fermi_level": {"−1.5 to 0 eV": 0.31, "−0.3 to 0 eV": 0.097, "0 to 0.3 eV": 0.29, "0 to 1.5 eV": 0.63}, "shares_at_the_fermi_level_percent": {"Ru 4d": 58, "Sb 5s": 10, "Al 3p": 8, "Sb 5p": 7, "the rest": 16}, "states_at_the_fermi_level_per_eV_per_atom_of_its_element": {"Ru 4d": 0.11, "Al 3p": 0.032, "Sb 5s": 0.039, "Sb 5p": 0.028}}, "ground_state": {"method": "r²SCAN", "program": "our DFT code", "energy_above_hull_meV_per_atom": 100, "magnetic_order": "none"}, "notes_on_the_results": {"notes": ["Part of Al 3p lies far down, among the s bands, which pull its lower mark down to −10.9 eV, so that isn't given as a value.", "Within 1.5 eV of the Fermi level the density of states, per eV and atom and averaged over about 0.1 eV, is highest (1.47) at +0.50 eV. It stays above half of that from +0.33 to +0.78 eV. Within 1.5 eV of the Fermi level it is lowest (0.086) at −0.05 eV."]}, "run_times": {"this_property": ["Our DFT code, r²SCAN single point with density of states (4 atoms, 10×10×10 k-mesh, 18×18×18 k-mesh for the density of states): 9 s on 4 vCPUs (AMD EPYC)."]}}